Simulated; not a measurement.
{"formula": "CsMnScS3", "space_group": "Cmcm", "property": "electric field gradients and quadrupole couplings", "method": {"name": "r²SCAN+rVV10", "program": "dft", "known_error": "In our tests on 74 crystals, none a known magnet or with a U, 83 quadrupole couplings lay typically 10% from the measured ones, but small ones can be far off, and in four salts with nearly degenerate d orbitals Fe's Mössbauer splittings were mostly 1.6 to 3 times too large."}, "notes": ["The gradients are for atoms at rest. Vzz is the tensor's principal value of largest size. A coupling is the size of eQVzz/h, for the isotope's tabulated quadrupole moment Q (Stone, IAEA, INDC(NDS)-0833, 2021). A site's number counts its element's sites in the structure's order.", "The gradients are those of the magnetic state, whose order, uneven filling of the orbitals or slight distortion can give a site a gradient or an asymmetry that the structure's symmetry forbids. Where it makes a site's atoms differ, the largest is given. An NQR line leaves out the hyperfine field of that order, which would split it.", "The remaining notes are on the crystal's structure and ground state.", "Without a U, the gap in r²SCAN+rVV10 of a compound with moments on an open d shell can be several times too narrow.", "r²SCAN+rVV10 can choose the wrong magnetic order, or give one to a crystal that really has none."], "caution": "Some of these results are doubtful; see the notes after them.", "values": {"sites": {"Cs": {"Vzz_1e21_V_per_m2": 9.16, "asymmetry": 0.33, "isotope": "133Cs", "quadrupole_coupling_size_MHz": 0.76, "highest_NQR_line_MHz": 0.161}, "Mn": {"Vzz_1e21_V_per_m2": -3.41, "asymmetry": 0.35, "isotope": "55Mn", "quadrupole_coupling_size_MHz": 27.2, "highest_NQR_line_MHz": 7.98}, "Sc": {"Vzz_1e21_V_per_m2": 1.92, "asymmetry": 0.49, "Vzz_axis": "towards a neighbouring S", "isotope": "45Sc", "quadrupole_coupling_size_MHz": 10.2, "highest_NQR_line_MHz": 2.13}, "S1": {"Vzz_1e21_V_per_m2": -1.65, "asymmetry": 0.26, "isotope": "33S", "quadrupole_coupling_size_MHz": 2.76, "highest_NQR_line_MHz": 1.4}, "S2": {"Vzz_1e21_V_per_m2": 1.36, "asymmetry": 0.89, "isotope": "33S", "quadrupole_coupling_size_MHz": 2.29, "highest_NQR_line_MHz": 1.28}}}, "structure": {"cell": {"a": 3.849, "b": 15.323, "c": 10.172}, "sites": [["Cs", "4c", 0, 0.2614, 0.25], ["Mn", "4c", 0, 0.5403, 0.25], ["Sc", "4a", 0, 0, 0], ["S", "4c", 0, 0.9504, 0.25], ["S", "8f", 0, 0.3885, 0.548]], "relaxed_in": "r²SCAN+rVV10", "starting_structure": "a calculated one from the Alexandria database"}, "ground_state": {"method": "r²SCAN+rVV10", "program": "dft", "energy_above_hull_meV_per_atom": 15, "magnetic_order": "antiferromagnetic"}, "notes_on_the_results": {"notes": ["Where the asymmetry is near 1, Vzz's sign and axis say little."]}, "run_times": {"this_property": ["r²SCAN+rVV10 single point with electric field gradients (24 atoms, 60 k-points, spin-polarised): 57 s on 16 vCPUs (Intel Xeon)."]}}